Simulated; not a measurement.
{"formula": "NaInCr4S8", "space_group": "F-43m", "property": "refractive index and optical absorption", "method": {"name": "r²SCAN by independent particles, moved to HSE06's gap, without excitons, local fields, phonons or spin–orbit coupling", "program": "dft", "known_error": "We have no test on magnets, and in our tests on 54 other crystals with direct gaps over 1.2 eV, it missed the refractive index measured below the gap by 3% on average."}, "notes": ["In a magnet one shift for all transitions is crude, and those within an ion's own shell, which colour many such crystals, are missing.", "Spin–orbit coupling, which is left out, may change the gap and this spectrum.", "HSE06 can open a false gap in a magnetic chalcogenide, pnictide or intermetallic compound of V, Cr, Fe, Co or Ni that is really a metal, or make a real gap far too wide: in one of our tests three times the measured one.", "The onsets share the error of HSE06's gap. In our tests on 44 magnetic insulators of 3d metals, HSE06 missed the measured gap, mostly an edge of absorption, by 0.7 eV on average, and was usually too wide.", "The remaining notes are on the crystal's structure and ground state.", "r²SCAN can choose the wrong magnetic order, or give one to a crystal that really has none."], "caution": "Some of these results are doubtful; see the notes after them.", "values": {"refractive_index_at_long_wavelengths": 2.73, "electronic_permittivity": 7.45, "refractive_index_at_589_nm": 3.28, "abbe_number": null, "onset_of_direct_absorption_at_1_per_μm_eV": 2.1, "onset_above_band_gap_eV": 0.36, "onset_of_direct_absorption_at_10_per_μm_eV": 2.38, "direct_absorption_at_589_nm_per_μm": 1.1, "efficiency_of_an_ideal_solar_cell_0.5_μm_thick_by_direct_absorption_percent": 18.1}, "structure": {"cell": {"a": 10.338}, "sites": [["Na", "4a", 0, 0, 0], ["In", "4c", 0.25, 0.25, 0.25], ["Cr", "16e", 0.6296, 0.6296, 0.6296], ["S", "16e", 0.3889, 0.3889, 0.3889], ["S", "16e", 0.8579, 0.8579, 0.8579]], "relaxed_in": "r²SCAN", "starting_structure": "a calculated one, made by putting other elements into a structure from the Materials Project or the Crystallography Open Database and relaxing it with the learned potential PET-OMat"}, "ground_state": {"method": "r²SCAN", "program": "dft", "energy_above_hull_meV_per_atom": 8, "magnetic_order": "ferromagnetic"}, "notes_on_the_results": {"notes": ["Every transition is moved up by 0.57 eV, which makes the least direct gap 1.90 eV, as in HSE06. The band gap in HSE06 is 1.75 eV, and without a phonon or the flip of a spin nothing is absorbed between the two.", "The transition across r²SCAN's least direct gap, at Γ, is allowed: its Kane energy 2|p|²/m is 1.38 eV, as a mean over polarisations. That is summed over the 3 transitions within about 0.03 eV of the lowest.", "Up to 9 eV, the mean ε₂, smoothed by 0.1 eV, has peaks of 8.8 at 4.2 eV, 8.5 at 5.0 eV and 7.3 at 6.1 eV.", "Light of 589 nm lies above the direct gap, so the index there is the real part of a complex one, which we haven't tested and which can change fast with the wavelength. The index rises by 0.1911 from 656 to 486 nm, for an Abbe number of 11.9, which doesn't count, since the crystal absorbs at or near those wavelengths.", "Sunlight (AM1.5G) offers 21.2 mA/cm² above the band gap of 1.75 eV, of which a film 500 nm thick on a mirror, with no reflection at its front, absorbs 13.7 by direct transitions. With only the radiative loss of a perfect absorber with that gap, a film's efficiency would be 18.1%.", "The remaining notes are on the crystal's structure and ground state.", "The gap depends on the magnetic order: on the k-points of the final runs in r²SCAN, an order with opposed spins at +4.8 meV per Cr has a gap about 0.6 eV wider than the given order's.", "Without a U, the gap in r²SCAN of a compound with moments on an open d shell can be several times too narrow."]}, "run_times": {"this_property": ["HSE06 single point with band energies (14 atoms, 3×3×3 k-mesh, bands at 4 k-points, spin-polarised): 42 s on 16 vCPUs (Intel Xeon).", "r²SCAN single point with independent-particle optics (14 atoms, 6×6×6 k-mesh, 143 bands, k·p interpolation between the k-points, spin-polarised): 2.2 min on 4 vCPUs (Intel Xeon).", "r²SCAN single point with independent-particle optics (14 atoms, 6×6×6 k-mesh, 1 k-point for the optics, 40 empty bands, spin-polarised): 1.8 min on 4 vCPUs (Intel Xeon).", "Together these used 28 vCPU-minutes."]}}